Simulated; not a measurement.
{"material": "amorphous Ti₀.₉Al₀.₁O₁.₉₅ on Ge", "family": "amorphous insulators on silicon, germanium and other cubic channels", "design": {"channel": "Ge", "host": "Ti", "guest": "Al", "share": 0.1, "nitrogen": 0}, "what": "one periodic stack of amorphous Ti₀.₉Al₀.₁O₁.₉₅ and Ge(001), with two interfaces", "formula": "Al4Ti39Ge88O100", "method": "A stack is periodic, with two abrupt interfaces on Ge(001), and has no native oxide, interlayer, hydrogen or fixed charge. The insulator has just enough extra anions to take the electrons of the faces' cut bonds. The insulator was melted and quenched between the faces by the learned potential PET-MAD, with every mass set to 25 u, under restraints that keep the channel whole, its back bonds free of anions, the anions apart and the film unpolarised. Then r²SCAN relaxed it for up to about eight steps at one k-point, with the channel's inner planes held, and lined up the two sides by the potentials at their atoms. The insulator's edges are medians over 6 cells of the glass alone, which PET-MAD quenched and r²SCAN relaxed. They are from PBE0 with 1/ε∞ of exact exchange, in one snapshot of PET-MAD's zero-point and 300 K vibrations. The channel's edges are HSE06's at r²SCAN's lattice, with the valence edge raised as spin–orbit coupling raises r²SCAN's. The code is our DFT code, but for the channel's lattice and spin–orbit shift and the glass's ε∞, which are VASP's.", "check_against_measurements": {"summary": "This method failed its check, against internal photoemission from one group on 12 channels and photoemission from seven groups on silicon. Between channels, a change in the insulator's conduction edge over the channel's valence edge was 0.68 eV off (root mean square), where 0.5 was allowed and predicting no change gives 0.70. A change of insulator was 0.69 eV off for electrons, against 0.64, and 0.87 for holes, against 0.92. Without silica, both were about twice as far off as predicting no change. Against internal photoemission, the conduction edges of insulators other than silica lay 0.5 eV too low on silicon, on average, and 0.5 eV too high on germanium. Barriers for holes were 0.7 eV too high on average, and Al₂O₃'s and HfO₂'s on silicon 0.9 to 2.3 eV too high. Nine of the alloy channels weren't compared, SiGe among them. The channel's gap, which the barrier for electrons subtracts, is unchecked, as are the density, the permittivity and the bonds.", "properties": {}}, "caveats": ["The potential feels no long-range field, and it sets where the ions near the interface end up, and so the interface's dipole. Melting eight pairs again in r²SCAN moved their mean barriers by up to 0.7 eV, and the standard errors leave that out.", "A stack has a gap if r²SCAN gives it over 0.3 eV at its one k-point. The others are averaged in, and the mean is unsound if they are the majority.", "By our own rule, a cell is partly crystallised if its cations' strongest Bragg peak is over half a perfect crystal's. Glassy ones have 0.15 to 0.4 of it, and some lie between.", "The hybrid's gaps of these glasses can miss those of real films by about 2 eV either way. Silica's is 9.9 eV against a measured 8.9 (Afanas'ev and Stesmans, 2000)."], "this_stack": {"electron_barrier_ev": 1.003, "hole_barrier_ev": 3.129, "r2scan_gap_at_one_k_point_ev": 0.821}, "mean_of_all_stacks": {"electron_barrier_ev": 1.096, "hole_barrier_ev": 3.04, "percent_with_a_gap": 100.0}, "partly_crystallised": false, "strongest_bragg_peak_of_the_cations": 0.178, "mean_atom_of_the_channel_faces": {"bonds_to_insulator_anions": 2.0, "bonds_to_insulator_cations": 0.125, "bonds_along_the_face": 0.0, "share_with_under_four_bonds": 0.0}, "largest_force_left_ev_angstrom": 0.127, "quench_ps": 14.4, "structure_from_learned_potential": {"lattice_angstrom": [[11.361, 0.0, 0.0], [0.0, 11.361, 0.0], [0.0, 0.0, 32.452]], "sites_fractional": [["Ge", 0.9803, 0.9762, 0.4469], ["Ge", 0.2685, 0.2703, 0.4365], ["Ge", 0.0146, 0.5116, 0.4446], ["Ge", 0.2363, 0.7119, 0.4438], ["Ge", 0.5248, 0.0242, 0.4387], ["Ge", 0.7211, 0.2484, 0.4382], ["Ge", 0.4721, 0.478, 0.4324], ["Ge", 0.7623, 0.7597, 0.4354], ["Ge", 0.1208, 0.3767, 0.3961], ["Ge", 0.3763, 0.1242, 0.3951], ["Ge", 0.1295, 0.8705, 0.4023], ["Ge", 0.3637, 0.6199, 0.3913], ["Ge", 0.6175, 0.3741, 0.3904], ["Ge", 0.8759, 0.1278, 0.401], ["Ge", 0.6226, 0.8758, 0.3946], ["Ge", 0.8779, 0.6182, 0.396], ["Ge", 0.9976, 0.2483, 0.3533], ["Ge", 0.2481, 0.9958, 0.3538], ["Ge", 0.003, 0.7503, 0.3534], ["Ge", 0.2425, 0.4953, 0.349], ["Ge", 0.4955, 0.2462, 0.3489], ["Ge", 0.7523, 0.0025, 0.3526], ["Ge", 0.4964, 0.7491, 0.3516], ["Ge", 0.7507, 0.4998, 0.351], ["Ge", 0.125, 0.125, 0.3063], ["Ge", 0.375, 0.375, 0.3063], ["Ge", 0.125, 0.625, 0.3063], ["Ge", 0.375, 0.875, 0.3063], ["Ge", 0.625, 0.125, 0.3063], ["Ge", 0.875, 0.375, 0.3063], ["Ge", 0.625, 0.625, 0.3063], ["Ge", 0.875, 0.875, 0.3063], ["Ge", 0.0, 0.0, 0.2626], ["Ge", 0.25, 0.25, 0.2626], ["Ge", 0.0, 0.5, 0.2626], ["Ge", 0.25, 0.75, 0.2626], ["Ge", 0.5, 0.0, 0.2626], ["Ge", 0.75, 0.25, 0.2626], ["Ge", 0.5, 0.5, 0.2626], ["Ge", 0.75, 0.75, 0.2626], ["Ge", 0.125, 0.375, 0.2188], ["Ge", 0.375, 0.125, 0.2188], ["Ge", 0.125, 0.875, 0.2188], ["Ge", 0.375, 0.625, 0.2188], ["Ge", 0.625, 0.375, 0.2188], ["Ge", 0.875, 0.125, 0.2188], ["Ge", 0.625, 0.875, 0.2188], ["Ge", 0.875, 0.625, 0.2188], ["Ge", 0.0, 0.25, 0.175], ["Ge", 0.25, 0.0, 0.175], ["Ge", 0.0, 0.75, 0.175], ["Ge", 0.25, 0.5, 0.175], ["Ge", 0.5, 0.25, 0.175], ["Ge", 0.75, 0.0, 0.175], ["Ge", 0.5, 0.75, 0.175], ["Ge", 0.75, 0.5, 0.175], ["Ge", 0.125, 0.125, 0.1313], ["Ge", 0.375, 0.375, 0.1313], ["Ge", 0.125, 0.625, 0.1313], ["Ge", 0.375, 0.875, 0.1313], ["Ge", 0.625, 0.125, 0.1313], ["Ge", 0.875, 0.375, 0.1313], ["Ge", 0.625, 0.625, 0.1313], ["Ge", 0.875, 0.875, 0.1313], ["Ge", 0.004, 0.9934, 0.0874], ["Ge", 0.2487, 0.2562, 0.0864], ["Ge", 0.995, 0.5034, 0.086], ["Ge", 0.2559, 0.7474, 0.0874], ["Ge", 0.4972, 0.0028, 0.0865], ["Ge", 0.7562, 0.2486, 0.0873], ["Ge", 0.504, 0.4963, 0.0869], ["Ge", 0.7556, 0.7505, 0.0851], ["Ge", 0.1163, 0.3778, 0.0424], ["Ge", 0.3889, 0.1468, 0.0433], ["Ge", 0.1434, 0.8805, 0.0444], ["Ge", 0.379, 0.6218, 0.0437], ["Ge", 0.6455, 0.3854, 0.0441], ["Ge", 0.8777, 0.1171, 0.0448], ["Ge", 0.625, 0.8778, 0.0439], ["Ge", 0.889, 0.6346, 0.0385], ["Ge", 0.0244, 0.2158, 0.0022], ["Ge", 0.2516, 0.0297, 0.0034], ["Ge", 0.0379, 0.7514, 0.9964], ["Ge", 0.2546, 0.4941, 0.9999], ["Ge", 0.5393, 0.2531, 0.9997], ["Ge", 0.7265, 0.0244, 0.0006], ["Ge", 0.5258, 0.7278, 0.0024], ["Ge", 0.7464, 0.5241, 0.9953], ["O", 0.0273, 0.1656, 0.7338], ["Ti", 0.3387, 0.6957, 0.7598], ["Ti", 0.6715, 0.2399, 0.7326], ["O", 0.5667, 0.7064, 0.5481], ["O", 0.7062, 0.42, 0.6406], ["Ti", 0.7562, 0.4792, 0.89], ["Al", 0.6464, 0.6963, 0.7722], ["Al", 0.0762, 0.0043, 0.8626], ["O", 0.4336, 0.2906, 0.7516], ["O", 0.4651, 0.9624, 0.4834], ["O", 0.1985, 0.9663, 0.6793], ["O", 0.7783, 0.5522, 0.5443], ["O", 0.6444, 0.5901, 0.8932], ["O", 0.5893, 0.0968, 0.5431], ["O", 0.5282, 0.3305, 0.9516], ["Ti", 0.3423, 0.9744, 0.804], ["O", 0.8501, 0.0751, 0.5734], ["Ti", 0.8584, 0.4768, 0.6389], ["Ti", 0.4761, 0.2379, 0.8073], ["O", 0.0263, 0.862, 0.8828], ["O", 0.327, 0.5845, 0.8742], ["O", 0.3337, 0.551, 0.7844], ["Ti", 0.444, 0.645, 0.5148], ["O", 0.282, 0.0226, 0.7563], ["Ti", 0.5695, 0.8067, 0.6085], ["Ti", 0.6479, 0.9854, 0.7675], ["O", 0.2728, 0.5028, 0.9444], ["O", 0.5142, 0.6314, 0.7512], ["O", 0.3834, 0.8173, 0.7897], ["Ti", 0.8885, 0.9197, 0.9205], ["O", 0.0275, 0.785, 0.6709], ["O", 0.5071, 0.6938, 0.6432], ["Ti", 0.1787, 0.0814, 0.7172], ["O", 0.7567, 0.5889, 0.7713], ["O", 0.264, 0.2053, 0.6977], ["Ti", 0.3733, 0.3464, 0.939], ["O", 0.3251, 0.9636, 0.9619], ["O", 0.6595, 0.8388, 0.7521], ["O", 0.7268, 0.7743, 0.5992], ["O", 0.327, 0.5356, 0.6272], ["O", 0.3399, 0.3399, 0.8796], ["Ti", 0.6941, 0.0348, 0.6636], ["Ti", 0.323, 0.4666, 0.8394], ["Ti", 0.7129, 0.2049, 0.8487], ["O", 0.0024, 0.3524, 0.8821], ["O", 0.132, 0.6622, 0.9663], ["O", 0.1755, 0.7536, 0.7603], ["O", 0.7383, 0.352, 0.4792], ["O", 0.4696, 0.7746, 0.9554], ["O", 0.7712, 0.9785, 0.9513], ["O", 0.6343, 0.4038, 0.7501], ["Ti", 0.214, 0.6407, 0.9122], ["O", 0.8715, 0.8655, 0.4463], ["O", 0.1221, 0.6155, 0.462], ["O", 0.3009, 0.7133, 0.6996], ["O", 0.7775, 0.1803, 0.6902], ["O", 0.342, 0.1551, 0.8188], ["O", 0.5407, 0.375, 0.5804], ["O", 0.471, 0.402, 0.8153], ["Ti", 0.9156, 0.9445, 0.5473], ["O", 0.7989, 0.2775, 0.5544], ["Ti", 0.2165, 0.2006, 0.5376], ["O", 0.3413, 0.3615, 0.9972], ["O", 0.8711, 0.635, 0.6403], ["Ti", 0.3964, 0.2999, 0.6935], ["O", 0.8774, 0.5692, 0.8692], ["O", 0.8134, 0.9322, 0.6601], ["O", 0.9613, 0.8462, 0.9625], ["O", 0.6287, 0.1324, 0.4564], ["Ti", 0.5928, 0.3124, 0.6296], ["O", 0.376, 0.3717, 0.4551], ["O", 0.9372, 0.398, 0.5974], ["O", 0.5168, 0.5592, 0.4756], ["O", 0.6371, 0.6315, 0.9845], ["O", 0.8049, 0.0317, 0.7716], ["O", 0.873, 0.2009, 0.8309], ["Ti", 0.4601, 0.0089, 0.5381], ["Ti", 0.0844, 0.8653, 0.7886], ["O", 0.3939, 0.0109, 0.8789], ["O", 0.1723, 0.4341, 0.829], ["O", 0.3779, 0.543, 0.5476], ["Ti", 0.6533, 0.7471, 0.8774], ["O", 0.8121, 0.796, 0.889], ["O", 0.0633, 0.9306, 0.7384], ["Ti", 0.8246, 0.4146, 0.5212], ["O", 0.7051, 0.0507, 0.8598], ["O", 0.8007, 0.8579, 0.53], ["O", 0.7186, 0.6977, 0.482], ["O", 0.0874, 0.6237, 0.8754], ["O", 0.7901, 0.475, 0.9466], ["Ti", 0.1464, 0.8255, 0.7011], ["O", 0.6663, 0.1649, 0.6192], ["O", 0.6269, 0.1322, 0.9835], ["O", 0.9523, 0.252, 0.9563], ["O", 0.2833, 0.3244, 0.5623], ["O", 0.5177, 0.995, 0.8073], ["O", 0.1984, 0.922, 0.8281], ["O", 0.2035, 0.2163, 0.4817], ["Ti", 0.9236, 0.2496, 0.696], ["O", 0.6333, 0.1926, 0.7885], ["O", 0.6191, 0.0606, 0.7189], ["O", 0.9653, 0.8498, 0.5904], ["Ti", 0.3143, 0.1645, 0.8805], ["Ti", 0.7256, 0.7075, 0.5386], ["O", 0.5556, 0.8747, 0.8899], ["Ti", 0.9205, 0.1281, 0.7836], ["O", 0.4073, 0.4689, 0.7042], ["Ti", 0.3933, 0.8791, 0.9218], ["O", 0.4676, 0.8903, 0.5743], ["O", 0.2715, 0.7875, 0.9069], ["Ti", 0.0253, 0.4701, 0.846], ["O", 0.0021, 0.9922, 0.5006], ["Al", 0.7131, 0.1498, 0.5665], ["Ti", 0.956, 0.7266, 0.8629], ["O", 0.769, 0.2766, 0.8981], ["Ti", 0.3935, 0.6086, 0.6678], ["O", 0.587, 0.936, 0.6433], ["Ti", 0.9431, 0.2342, 0.5904], ["O", 0.3275, 0.7297, 0.4873], ["O", 0.014, 0.021, 0.812], ["O", 0.7227, 0.4022, 0.8354], ["O", 0.0692, 0.1944, 0.5616], ["O", 0.3344, 0.1941, 0.9365], ["Ti", 0.8879, 0.7973, 0.6352], ["O", 0.1294, 0.1113, 0.9846], ["O", 0.9446, 0.4503, 0.7999], ["O", 0.3174, 0.0826, 0.5466], ["O", 0.9581, 0.4491, 0.4908], ["O", 0.1679, 0.1199, 0.8786], ["O", 0.8268, 0.2861, 0.7528], ["Al", 0.5501, 0.0185, 0.862], ["O", 0.9227, 0.406, 0.6848], ["O", 0.9538, 0.0617, 0.8978], ["Ti", 0.9233, 0.2279, 0.9025], ["O", 0.6394, 0.7345, 0.8252], ["O", 0.9695, 0.1985, 0.6446], ["O", 0.4152, 0.3235, 0.6378], ["O", 0.9713, 0.7631, 0.8102], ["Ti", 0.7866, 0.4404, 0.7845], ["Ti", 0.386, 0.4228, 0.5862], ["O", 0.5373, 0.1905, 0.8595], ["O", 0.5617, 0.2656, 0.6875], ["Ti", 0.4821, 0.4635, 0.7587]]}, "structure_after_r2scan": {"lattice_angstrom": [[11.361, 0.0, 0.0], [0.0, 11.361, 0.0], [0.0, 0.0, 32.452]], "sites_fractional": [["Ge", 0.9815, 0.9736, 0.4449], ["Ge", 0.2706, 0.2703, 0.4347], ["Ge", 0.0177, 0.5126, 0.4416], ["Ge", 0.2377, 0.7123, 0.4411], ["Ge", 0.5258, 0.0242, 0.4362], ["Ge", 0.723, 0.245, 0.435], ["Ge", 0.4734, 0.4772, 0.4314], ["Ge", 0.7633, 0.7608, 0.433], ["Ge", 0.1233, 0.376, 0.3951], ["Ge", 0.377, 0.1242, 0.3943], ["Ge", 0.1315, 0.8718, 0.4015], ["Ge", 0.3667, 0.6196, 0.3906], ["Ge", 0.6194, 0.3752, 0.3898], ["Ge", 0.8794, 0.1266, 0.4004], ["Ge", 0.6236, 0.8761, 0.3935], ["Ge", 0.8777, 0.6179, 0.3951], ["Ge", 0.9985, 0.2483, 0.352], ["Ge", 0.249, 0.9966, 0.3524], ["Ge", 0.0038, 0.7507, 0.3527], ["Ge", 0.2442, 0.4959, 0.3482], ["Ge", 0.4963, 0.2475, 0.3482], ["Ge", 0.7537, 0.0031, 0.3518], ["Ge", 0.4976, 0.7497, 0.3504], ["Ge", 0.7514, 0.5, 0.3497], ["Ge", 0.125, 0.125, 0.3063], ["Ge", 0.375, 0.375, 0.3063], ["Ge", 0.125, 0.625, 0.3063], ["Ge", 0.375, 0.875, 0.3063], ["Ge", 0.625, 0.125, 0.3063], ["Ge", 0.875, 0.375, 0.3063], ["Ge", 0.625, 0.625, 0.3063], ["Ge", 0.875, 0.875, 0.3063], ["Ge", 0.0, 0.0, 0.2626], ["Ge", 0.25, 0.25, 0.2626], ["Ge", 0.0, 0.5, 0.2626], ["Ge", 0.25, 0.75, 0.2626], ["Ge", 0.5, 0.0, 0.2626], ["Ge", 0.75, 0.25, 0.2626], ["Ge", 0.5, 0.5, 0.2626], ["Ge", 0.75, 0.75, 0.2626], ["Ge", 0.125, 0.375, 0.2188], ["Ge", 0.375, 0.125, 0.2188], ["Ge", 0.125, 0.875, 0.2188], ["Ge", 0.375, 0.625, 0.2188], ["Ge", 0.625, 0.375, 0.2188], ["Ge", 0.875, 0.125, 0.2188], ["Ge", 0.625, 0.875, 0.2188], ["Ge", 0.875, 0.625, 0.2188], ["Ge", 0.0, 0.25, 0.175], ["Ge", 0.25, 0.0, 0.175], ["Ge", 0.0, 0.75, 0.175], ["Ge", 0.25, 0.5, 0.175], ["Ge", 0.5, 0.25, 0.175], ["Ge", 0.75, 0.0, 0.175], ["Ge", 0.5, 0.75, 0.175], ["Ge", 0.75, 0.5, 0.175], ["Ge", 0.125, 0.125, 0.1313], ["Ge", 0.375, 0.375, 0.1313], ["Ge", 0.125, 0.625, 0.1313], ["Ge", 0.375, 0.875, 0.1313], ["Ge", 0.625, 0.125, 0.1313], ["Ge", 0.875, 0.375, 0.1313], ["Ge", 0.625, 0.625, 0.1313], ["Ge", 0.875, 0.875, 0.1313], ["Ge", 0.002, 0.9939, 0.0874], ["Ge", 0.2488, 0.2554, 0.0864], ["Ge", 0.9942, 0.503, 0.0861], ["Ge", 0.2536, 0.7486, 0.0872], ["Ge", 0.4958, 0.0032, 0.0866], ["Ge", 0.7535, 0.2505, 0.0872], ["Ge", 0.5019, 0.4981, 0.0871], ["Ge", 0.7541, 0.7507, 0.0852], ["Ge", 0.1145, 0.3764, 0.0424], ["Ge", 0.3846, 0.1432, 0.042], ["Ge", 0.1385, 0.8795, 0.0432], ["Ge", 0.376, 0.622, 0.043], ["Ge", 0.6387, 0.3851, 0.0432], ["Ge", 0.8739, 0.117, 0.0445], ["Ge", 0.6228, 0.8773, 0.0435], ["Ge", 0.8842, 0.6318, 0.0379], ["Ge", 0.0205, 0.2158, 0.0028], ["Ge", 0.2446, 0.0293, 0.0022], ["Ge", 0.0291, 0.7512, 0.9965], ["Ge", 0.2559, 0.4871, 0.0005], ["Ge", 0.5318, 0.2526, 0.9994], ["Ge", 0.7217, 0.0251, 0.0005], ["Ge", 0.5225, 0.7278, 0.0021], ["Ge", 0.7391, 0.5236, 0.9947], ["O", 0.0233, 0.1638, 0.7325], ["Ti", 0.3305, 0.6934, 0.7595], ["Ti", 0.6692, 0.2389, 0.7312], ["O", 0.569, 0.7035, 0.5471], ["O", 0.7093, 0.4167, 0.6381], ["Ti", 0.7455, 0.4806, 0.8892], ["Al", 0.6383, 0.6981, 0.7721], ["Al", 0.067, 0.0019, 0.8624], ["O", 0.4277, 0.2898, 0.7499], ["O", 0.4669, 0.9628, 0.4815], ["O", 0.1979, 0.9607, 0.6797], ["O", 0.7815, 0.551, 0.5406], ["O", 0.6335, 0.5912, 0.8913], ["O", 0.597, 0.0953, 0.5404], ["O", 0.5233, 0.3269, 0.9498], ["Ti", 0.3345, 0.9691, 0.8055], ["O", 0.8536, 0.0741, 0.572], ["Ti", 0.8621, 0.4731, 0.6364], ["Ti", 0.4679, 0.2366, 0.8051], ["O", 0.0176, 0.8609, 0.8833], ["O", 0.3152, 0.5798, 0.8728], ["O", 0.3247, 0.5467, 0.7824], ["Ti", 0.4443, 0.6457, 0.5134], ["O", 0.2728, 0.0183, 0.7574], ["Ti", 0.5697, 0.8044, 0.6063], ["Ti", 0.6416, 0.9853, 0.7656], ["O", 0.2664, 0.5024, 0.9447], ["O", 0.5076, 0.6307, 0.7513], ["O", 0.3743, 0.8133, 0.791], ["Ti", 0.8794, 0.9193, 0.921], ["O", 0.0234, 0.7814, 0.6701], ["O", 0.5043, 0.6925, 0.6415], ["Ti", 0.1753, 0.0771, 0.7169], ["O", 0.7473, 0.5895, 0.7722], ["O", 0.2639, 0.1981, 0.6966], ["Ti", 0.3691, 0.3427, 0.9374], ["O", 0.3138, 0.9652, 0.9589], ["O", 0.6528, 0.838, 0.7502], ["O", 0.7271, 0.7734, 0.5976], ["O", 0.3228, 0.5348, 0.627], ["O", 0.3298, 0.3369, 0.878], ["Ti", 0.6943, 0.0329, 0.6617], ["Ti", 0.3117, 0.4636, 0.8381], ["Ti", 0.7056, 0.1995, 0.848], ["O", 0.9902, 0.3508, 0.8811], ["O", 0.118, 0.6666, 0.9629], ["O", 0.1686, 0.7525, 0.7599], ["O", 0.74, 0.3478, 0.4767], ["O", 0.463, 0.7756, 0.9552], ["O", 0.7608, 0.9814, 0.9499], ["O", 0.6281, 0.4029, 0.7495], ["Ti", 0.2039, 0.6383, 0.9127], ["O", 0.8751, 0.8619, 0.4446], ["O", 0.1221, 0.6183, 0.4592], ["O", 0.2969, 0.7095, 0.6997], ["O", 0.7751, 0.1791, 0.6884], ["O", 0.3338, 0.1567, 0.8173], ["O", 0.5392, 0.3773, 0.5791], ["O", 0.4626, 0.3997, 0.814], ["Ti", 0.9184, 0.9428, 0.5456], ["O", 0.8048, 0.2769, 0.5524], ["Ti", 0.221, 0.2019, 0.5358], ["O", 0.3393, 0.3538, 0.995], ["O", 0.8739, 0.6308, 0.6363], ["Ti", 0.394, 0.2967, 0.6916], ["O", 0.8661, 0.5702, 0.8681], ["O", 0.8137, 0.9311, 0.6576], ["O", 0.9484, 0.8487, 0.964], ["O", 0.6301, 0.131, 0.4536], ["Ti", 0.5922, 0.3126, 0.6278], ["O", 0.3779, 0.3705, 0.4536], ["O", 0.9442, 0.3949, 0.596], ["O", 0.5164, 0.5547, 0.4761], ["O", 0.6331, 0.6332, 0.9827], ["O", 0.7995, 0.0314, 0.7679], ["O", 0.8618, 0.1996, 0.8275], ["Ti", 0.4663, 0.0098, 0.5357], ["Ti", 0.0757, 0.8644, 0.788], ["O", 0.3825, 0.0067, 0.8742], ["O", 0.1605, 0.4333, 0.8275], ["O", 0.3761, 0.5485, 0.5478], ["Ti", 0.6453, 0.7489, 0.8772], ["O", 0.8036, 0.7954, 0.8893], ["O", 0.0554, 0.9283, 0.7371], ["Ti", 0.8271, 0.4124, 0.5173], ["O", 0.6972, 0.0439, 0.8561], ["O", 0.8032, 0.8573, 0.5284], ["O", 0.714, 0.7023, 0.48], ["O", 0.077, 0.6214, 0.8748], ["O", 0.7799, 0.4731, 0.9452], ["Ti", 0.1411, 0.8219, 0.7011], ["O", 0.6666, 0.1664, 0.6169], ["O", 0.6207, 0.132, 0.9839], ["O", 0.9447, 0.2536, 0.9572], ["O", 0.2822, 0.33, 0.5595], ["O", 0.5092, 0.9935, 0.8048], ["O", 0.1874, 0.9187, 0.8283], ["O", 0.2052, 0.217, 0.4804], ["Ti", 0.9213, 0.2483, 0.6944], ["O", 0.6257, 0.1892, 0.7859], ["O", 0.6156, 0.0586, 0.7166], ["O", 0.9672, 0.8474, 0.5891], ["Ti", 0.305, 0.1625, 0.8787], ["Ti", 0.7268, 0.7055, 0.5361], ["O", 0.5467, 0.8764, 0.8891], ["Ti", 0.9154, 0.1256, 0.7818], ["O", 0.4074, 0.4669, 0.7025], ["Ti", 0.3859, 0.8767, 0.921], ["O", 0.471, 0.8886, 0.5713], ["O", 0.2667, 0.7829, 0.9056], ["Ti", 0.0144, 0.4695, 0.8457], ["O", 0.0041, 0.9888, 0.4989], ["Al", 0.7179, 0.1504, 0.5649], ["Ti", 0.9479, 0.7261, 0.8629], ["O", 0.7611, 0.2668, 0.8976], ["Ti", 0.3907, 0.6079, 0.6669], ["O", 0.5877, 0.9356, 0.6405], ["Ti", 0.9475, 0.2313, 0.5888], ["O", 0.3296, 0.7284, 0.4851], ["O", 0.0047, 0.0184, 0.8115], ["O", 0.7142, 0.4, 0.8353], ["O", 0.0749, 0.1885, 0.561], ["O", 0.3323, 0.1899, 0.9341], ["Ti", 0.8874, 0.795, 0.6328], ["O", 0.1244, 0.1137, 0.9829], ["O", 0.9356, 0.451, 0.799], ["O", 0.327, 0.0887, 0.545], ["O", 0.9603, 0.447, 0.4876], ["O", 0.1581, 0.1193, 0.8771], ["O", 0.8209, 0.2887, 0.7507], ["Al", 0.5416, 0.0164, 0.8596], ["O", 0.9241, 0.4046, 0.683], ["O", 0.9447, 0.0615, 0.897], ["Ti", 0.9152, 0.2261, 0.9041], ["O", 0.6325, 0.7402, 0.8246], ["O", 0.9677, 0.1952, 0.6433], ["O", 0.4129, 0.3233, 0.6362], ["O", 0.9632, 0.7629, 0.81], ["Ti", 0.7775, 0.4404, 0.7845], ["Ti", 0.3846, 0.4256, 0.585], ["O", 0.5314, 0.1862, 0.8576], ["O", 0.5599, 0.2656, 0.6858], ["Ti", 0.4755, 0.4633, 0.7578]]}, "definitions": "The barrier for holes is the channel's valence edge less the insulator's, and that for electrons is the insulator's conduction edge less the channel's. By our own rule, the glass's valence edge passes over one filled level for every 20 anions, which in oxides usually puts it 0.2 to 0.7 eV under the highest, and with nitrogen can put it further. Its conduction edge passes over up to as many empty levels that are spread over fewer than ten atoms.", "run_times": ["r²SCAN and HSE06 on the channel's crystal in our DFT code (8 atoms): 44 s on 16 vCPUs (Intel Xeon).", "melt, quench and vibrations of the glass with PET-MAD, 6 runs (106 atoms): 2,330 to 3,290 s each on 4 vCPUs (AMD EPYC).", "r²SCAN relaxation of the glass in our DFT code, 6 runs (106 atoms): 191 to 702 s each on 16 vCPUs (AMD EPYC, Intel Xeon).", "levels of the glass in our DFT code, once with HSE06 and twice with dielectric-dependent PBE0, 6 runs (106 atoms): 245 to 395 s each on 16 vCPUs (AMD EPYC).", "melt and quench of the insulator on the channel with PET-MAD, 10 runs (231 atoms): 935 to 1,271 s each on 16 vCPUs (AMD EPYC).", "r²SCAN relaxation of the stack in our DFT code, 10 runs (231 atoms): 268 to 1,085 s each on 16 vCPUs (AMD EPYC, Intel Xeon)."]}